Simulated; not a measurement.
{"formula": "CsPaB2O6", "space_group": "Pmn2_1", "property": "refractive index and optical absorption", "method": {"name": "r²SCAN with spin–orbit coupling, by independent particles, with the shift that would give HSE06's gap without the coupling, and without excitons, local fields or phonons", "program": "dft", "known_error": "In our tests it missed 15 measured gaps of compounds of Tl, Pb or Bi by 0.4 eV on average, mostly too low, and eight refractive indices were 4% too high."}, "notes": ["Each transition is smeared by 0.1 eV, which limits how well an onset is placed.", "r²SCAN misplaces the f levels of Pa, so the transitions from or to them are unreliable.", "The remaining notes are on the crystal's structure and ground state.", "Few compounds of Pa have been made, so a missing competing phase is likelier than usual.", "Where empty 5f levels set the gap, that in r²SCAN can be far narrower than a hybrid functional's, and we haven't tested it against measurement.", "With spin–orbit coupling a gap in r²SCAN is usually too narrow, so it needn't be nearer the real one than the gap without."], "structure": {"cell": {"a": 7.822, "b": 4.22, "c": 10.405}, "sites": [["Cs", "2a", 0, 0.0516, 0], ["Pa", "2a", 0, 0.3958, 0.3996], ["B", "4b", 0.1613, 0.5174, 0.6847], ["O", "2a", 0, 0.5377, 0.7426], ["O", "2a", 0, 0.8953, 0.3993], ["O", "4b", 0.1834, 0.4125, 0.5622], ["O", "4b", 0.2041, 0.3875, 0.2574]], "relaxed_in": "r²SCAN", "starting_structure": "a guess, made by putting other elements into another crystal's structure, and relaxing or resizing it with learned potentials"}, "values": {"refractive_index_at_long_wavelengths": 1.67, "electronic_permittivity": 2.8, "refractive_index_at_589_nm": 1.7, "refractive_index_at_589_nm_by_polarisation": {"along a": 1.68, "along b": 1.7, "along c": 1.71}, "birefringence_at_long_wavelengths": 0.025, "birefringence_at_589_nm": 0.028, "abbe_number": 46, "onset_of_direct_absorption_at_1_per_μm_eV": 5.27, "onset_above_band_gap_eV": 0.39, "onset_of_direct_absorption_at_10_per_μm_eV": 6.0, "direct_absorption_at_589_nm_per_μm": 0, "efficiency_of_an_ideal_solar_cell_0.5_μm_thick_by_direct_absorption_percent": 0.0}, "ground_state": {"method": "r²SCAN", "program": "dft", "energy_above_hull_meV_per_atom": 7, "magnetic_order": "none"}, "notes_on_the_results": {"notes": ["Every transition is moved up by 1.65 eV, which without the coupling would make the least direct gap 5.39 eV, as in HSE06. The coupling narrows r²SCAN's least direct gap by 0.31 eV, to 3.43 eV, which the shift makes 5.08 eV. It narrows r²SCAN's band gap by 0.37 eV, and the same change turns the 5.25 eV in HSE06 into 4.88 eV.", "The polarisations' onsets lie close together: their spread, from where one reaches 1 per μm to where all do, is 0.07 eV.", "Up to 12 eV, the mean ε₂, smoothed by 0.1 eV, has peaks of 2.0 at 8.2 eV and 2.8 at 9.9 eV.", "Without the coupling, by the same functional and shift, absorption would reach 1 per μm at 5.69 eV, which is 0.44 eV above its band gap of 5.25 eV; the index at 589 nm would be 1.70; the Abbe number would be 44.9; a film's efficiency would be 0.0%."]}, "run_times": {"this_property": ["r²SCAN single point (20 atoms, 36 k-points): 25 s on 4 vCPUs (Intel Xeon).", "HSE06 single point with band energies (20 atoms, 20 k-points, bands at 7 k-points): 2.6 min on 16 vCPUs (Intel Xeon).", "r²SCAN+SOC single point with band energies (20 atoms, 36 k-points, with a search for the band edges over many further k-points): 34 s on 16 vCPUs (Intel Xeon).", "r²SCAN+SOC single point with independent-particle optics (20 atoms, 72 k-points, 1,944-point k-mesh for the optics, 186 empty bands): 72 min on 32 vCPUs (Intel Xeon).", "r²SCAN single point with independent-particle optics (20 atoms, 72 k-points, 1,944-point k-mesh for the optics, 157 bands): 3.2 min on 16 vCPUs (Intel Xeon).", "r²SCAN single point with independent-particle optics (20 atoms, 60 k-points, 30-point k-mesh for the optics, 157 bands, k·p interpolation between the k-points): 2.0 min on 4 vCPUs (Intel Xeon).", "Together these used 40 vCPU-hours."]}}